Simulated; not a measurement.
{"formula": "Cs2NaCo(CN)6", "space_group": "P2_1/c", "property": "elastic stiffness", "method": {"name": "r²SCAN, from the stresses under strains of about 1% with the atoms relaxed, at 0 K", "program": "dft", "known_error": "In our tests of r²SCAN on semiconductors and insulators without moments, the bulk modulus was typically 6% from the measured one (167 crystals), and the shear modulus 4%, mostly too high (57)."}, "notes": ["The constants are the independent ones, in Voigt's notation, with x along a and y in the plane of a and b.", "The first three moduli are a polycrystal's, as Hill's means of Reuss's and Voigt's bounds, and they give the sound speeds and the Debye temperature. The hydrostatic bulk modulus is a single crystal's, in the limit of zero pressure. The minimum conductivity is Cahill's estimate of what vibrations alone would carry in the same solid fully disordered, at high temperature, and isn't the crystal's.", "An elastically stable crystal can still have unstable vibrations.", "The remaining notes are on the crystal's structure and ground state.", "The gap in r²SCAN is typically 20 to 30% too narrow, by our tests.", "r²SCAN puts the magnetic metals Cr, Fe and Co too low in energy beside many of their compounds, so this crystal's energy above the hull may be too high."], "structure": {"cell": {"a": 7.474, "b": 7.702, "c": 13.078, "beta": 124.71}, "sites": [["Cs", "4e", 0.2366, 0.0492, 0.75], ["Na", "2a", 0, 0, 0], ["Co", "2d", 0.5, 0, 0.5], ["C", "4e", 0.2778, 0.1418, 0.479], ["C", "4e", 0.3338, 0.6976, 0.9757], ["C", "4e", 0.3737, 0.0084, 0.3288], ["N", "4e", 0.1388, 0.2295, 0.465], ["N", "4e", 0.2299, 0.6796, 0.4593], ["N", "4e", 0.2956, 0.0158, 0.2225]], "relaxed_in": "r²SCAN", "starting_structure": "a calculated one from the Materials Project"}, "values": {"bulk_modulus_GPa": 21.8, "shear_modulus_GPa": 8.0, "young_modulus_GPa": 21.3, "poisson_ratio": 0.34, "elastically_stable": true, "elastic_constants_GPa": {"C11": 27.7, "C12": 20.5, "C13": 14.9, "C22": 30.7, "C23": 13.1, "C33": 41.5, "C44": 7.3, "C55": 6.0, "C66": 13.0, "C15": -0.3, "C25": -0.1, "C35": 0.2, "C46": 0.4}, "density_g_per_cm3": 2.7, "hydrostatic_bulk_modulus_GPa": 21.7, "bulk_modulus_bounds_GPa": [21.7, 21.9], "shear_modulus_bounds_GPa": [7.2, 8.7], "universal_anisotropy_index": 1.0, "bulk_over_shear_modulus": 2.74, "young_moduli_along_x_y_z_GPa": [12.9, 15.4, 33.2], "linear_compressibilities_along_x_y_z_per_TPa": [18.1, 15.0, 12.9], "longitudinal_sound_speed_km_per_s": 3.46, "transverse_sound_speed_km_per_s": 1.71, "mean_sound_speed_km_per_s": 1.92, "debye_temperature_K": 213, "minimum_lattice_thermal_conductivity_W_per_m_K": 0.53}, "ground_state": {"method": "r²SCAN", "program": "dft", "energy_above_hull_meV_per_atom": 27, "magnetic_order": "none"}, "run_times": {"this_property": ["r²SCAN relaxation in a fixed cell for the elastic constants, 9 runs (32 atoms, 36 k-points): from 13 s (2 steps) to 50 s (5 steps) on 16 vCPUs (AMD EPYC), summing to 4.6 min."]}}